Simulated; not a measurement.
{"formula": "V5Mo6Al", "space_group": "Cmmm", "property": "relaxed structure and formation energy", "method": {"name": "r²SCAN", "program": "dft", "known_error": "On magnetic metals in our tests, it missed measured formation enthalpies by 0.08 eV per atom and volumes by 2% on average. Its competing phases and elements may have used any of our builds. Put on one zero, their energies agreed within 0.13 meV per atom in nine of ten, but about one magnetic run in fifty ended in another state."}, "notes": ["A learned potential took the relaxation's first steps, and DFT finished it. No distortion of lower symmetry was looked for, except any that an order of spins or orbitals brings, so the crystal may be unstable against one.", "The hull is built from a list of measured and predicted phases of these elements, in the same method. Most of those were relaxed by a learned potential and then loosely by DFT, which in a few left the potential's cell as it was.", "In our tests the cohesive energies of 22 transition metals missed by 0.4 eV per atom on average, and a compound carries its elements' errors in proportion.", "The states at the Fermi level are averaged over about 0.1 eV.", "A label such as V1 counts that element's sites, in the structure's order.", "The formation energy is relative to bcc V, bcc Mo and fcc Al.", "Our list of phases has no other structure of this formula, so none was compared.", "r²SCAN can give a metal moments that are too large, or that the real one lacks, and can choose the wrong order."], "values": {"formation_energy_eV_per_atom": -0.102, "energy_above_hull_meV_per_atom": 80, "cohesive_energy_eV_per_atom": 5.16, "band_gap_eV": 0.0, "states_at_fermi_level_per_eV_per_atom": 0.81, "unenhanced_sommerfeld_coefficient_mJ_per_K2_per_mol_of_atoms": 1.91, "density_g_per_cm3": 8.13, "volume_Å3_per_atom": 14.6, "magnetic_order": "ferrimagnetic", "kind_of_order_is_decided_in_this_method": true, "net_moment_μB_per_formula_unit": 2.17, "dimensions_of_bonding": 3, "is_polar": false, "nearest_neighbours_Å": {"V–V": 2.6, "V–Mo": 2.61, "Mo–Al": 2.68}, "neighbours": {"V1": "8 Mo (4 at 2.61 and 4 at 3.09 Å) and 6 V (4 at 2.67 and 2 at 3.13 Å)", "V2": "8 Mo (2 at 2.62, 2 at 2.64 and 4 at 3.04 Å) and 6 V at 2.67 to 3.13 Å", "V3": "3 V (2 at 2.60 and 1 at 3.26 Å), 8 Mo (2 at 2.63, 2 at 2.66 and 4 at 3.11 Å) and 3 Al (2 at 2.74 and 1 at 3.01 Å)", "Mo1": "6 V (2 at 2.64, 2 at 2.66 and 2 at 3.09 Å), 6 Mo (4 at 2.70 and 2 at 3.09 Å) and 2 Al at 3.05 Å", "Mo2": "7 V (3 at 2.61 to 2.63 and 4 at 3.04 to 3.11 Å), 1 Al at 2.68 Å and 6 Mo (4 at 2.69 to 2.70 and 2 at 3.09 to 3.11 Å)", "Al": "8 Mo (4 at 2.68 and 4 at 3.05 Å) and 6 V (4 at 2.74 and 2 at 3.01 Å)"}, "lowest_mixture_of_other_formulas": [{"formula": "V2Mo3", "space_group": "R-3m", "share_of_atoms": 0.667, "formation_energy_eV_per_atom": -0.137, "structure_is_from": "Alexandria"}, {"formula": "VMo2Al", "space_group": "Ama2", "share_of_atoms": 0.2, "formation_energy_eV_per_atom": -0.269, "structure_is_from": "OQMD"}, {"formula": "V3Al", "space_group": "Fm-3m", "share_of_atoms": 0.133, "formation_energy_eV_per_atom": -0.278, "structure_is_from": "our own calculations"}], "energy_above_that_mixture_meV_per_atom": 80}, "structure": {"cell": {"a": 4.409, "b": 9.279, "c": 8.563}, "sites": [["V", "2a", 0, 0, 0], ["V", "4i", 0, 0.3375, 0], ["V", "4j", 0, 0.3245, 0.5], ["Mo", "4l", 0, 0.5, 0.2537], ["Mo", "8n", 0, 0.1673, 0.2443], ["Al", "2d", 0, 0, 0.5]], "relaxed_in": "r²SCAN", "before_relaxation": {"source": "a calculated one from the Alexandria database", "space_group": "Cmmm", "cell": {"a": 4.458, "b": 9.298, "c": 8.555}, "sites": [["V", "2a", 0, 0, 0], ["V", "4i", 0, 0.3374, 0], ["V", "4j", 0, 0.3244, 0.5], ["Mo", "4l", 0, 0.5, 0.2534], ["Mo", "8n", 0, 0.1675, 0.2447], ["Al", "2d", 0, 0, 0.5]]}}, "run_times": {"relaxation_and_ground_state": ["The learned potential PET-OMat, first guess at the structure, which DFT may not use (12 atoms): 9 s on 4 vCPUs (AMD EPYC).", "r²SCAN single point, 10 runs (12 atoms): from 18 s (192 k-points, light settings) to 75 s (192 k-points, spin-polarised, light settings) on 4 vCPUs (Intel Xeon), summing to 7.4 min.", "r²SCAN single point, 12 runs (spin-polarised): from 12 s (12 atoms, 540 k-points) to 1.8 min (24 atoms, 96 k-points, light settings) on 16 vCPUs, summing to 10 min.", "r²SCAN relaxation (12 atoms, 240 k-points, spin-polarised, 6 steps): 15 s on 16 vCPUs (AMD EPYC).", "r²SCAN single point, 9 runs (24 atoms, 96 k-points, spin-polarised, light settings): 48 s to 2.1 min each on 16 vCPUs, summing to 12 min.", "r²SCAN single point with band energies (12 atoms, 540 k-points, bands at 242 k-points, spin-polarised): 21 s on 16 vCPUs (AMD EPYC).", "Together these used 6.5 vCPU-hours."]}}